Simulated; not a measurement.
{"material": "amorphous Ti₀.₇Be₀.₃O₁.₇ on Si", "family": "amorphous insulators on silicon, germanium and other cubic channels", "design": {"channel": "Si", "host": "Ti", "guest": "Be", "share": 0.3, "nitrogen": 0}, "what": "one periodic stack of amorphous Ti₀.₇Be₀.₃O₁.₇ and Si(001), with two interfaces", "formula": "Be14Ti32O94Si88", "method": "A stack is periodic, with two abrupt interfaces on Si(001), and has no native oxide, interlayer, hydrogen or fixed charge. The insulator has just enough extra anions to take the electrons of the faces' cut bonds. The insulator was melted and quenched between the faces by the learned potential PET-MAD, with every mass set to 25 u, under restraints that keep the channel whole, its back bonds free of anions, the anions apart and the film unpolarised. Then r²SCAN relaxed it for up to about eight steps at one k-point, with the channel's inner planes held, and lined up the two sides by the potentials at their atoms. The insulator's edges are medians over 6 cells of the glass alone, which PET-MAD quenched and r²SCAN relaxed. They are from PBE0 with 1/ε∞ of exact exchange, in one snapshot of PET-MAD's zero-point and 300 K vibrations. The channel's edges are HSE06's at r²SCAN's lattice, with the valence edge raised as spin–orbit coupling raises r²SCAN's. The code is our DFT code, but for the channel's lattice and spin–orbit shift and the glass's ε∞, which are VASP's.", "check_against_measurements": {"summary": "This method failed its check, against internal photoemission from one group on 12 channels and photoemission from seven groups on silicon. Between channels, a change in the insulator's conduction edge over the channel's valence edge was 0.68 eV off (root mean square), where 0.5 was allowed and predicting no change gives 0.70. A change of insulator was 0.69 eV off for electrons, against 0.64, and 0.87 for holes, against 0.92. Without silica, both were about twice as far off as predicting no change. Against internal photoemission, the conduction edges of insulators other than silica lay 0.5 eV too low on silicon, on average, and 0.5 eV too high on germanium. Barriers for holes were 0.7 eV too high on average, and Al₂O₃'s and HfO₂'s on silicon 0.9 to 2.3 eV too high. Nine of the alloy channels weren't compared, SiGe among them. The channel's gap, which the barrier for electrons subtracts, is unchecked, as are the density, the permittivity and the bonds.", "properties": {}}, "caveats": ["The potential feels no long-range field, and it sets where the ions near the interface end up, and so the interface's dipole. Melting eight pairs again in r²SCAN moved their mean barriers by up to 0.7 eV, and the standard errors leave that out.", "A stack has a gap if r²SCAN gives it over 0.3 eV at its one k-point. The others are averaged in, and the mean is unsound if they are the majority.", "By our own rule, a cell is partly crystallised if its cations' strongest Bragg peak is over half a perfect crystal's. Glassy ones have 0.15 to 0.4 of it, and some lie between.", "The hybrid's gaps of these glasses can miss those of real films by about 2 eV either way. Silica's is 9.9 eV against a measured 8.9 (Afanas'ev and Stesmans, 2000)."], "against_photoemission": "This very pair wasn't compared. In the check's TiO₂ on Si, the barrier for holes is 1.13 eV above one group's measured value. This design may miss by another amount.", "this_stack": {"electron_barrier_ev": null, "hole_barrier_ev": null, "r2scan_gap_at_one_k_point_ev": 0.06}, "mean_of_all_stacks": {"electron_barrier_ev": null, "hole_barrier_ev": null, "percent_with_a_gap": 20.0}, "partly_crystallised": false, "strongest_bragg_peak_of_the_cations": 0.214, "mean_atom_of_the_channel_faces": {"bonds_to_insulator_anions": 2.062, "bonds_to_insulator_cations": 0.0, "bonds_along_the_face": 0.0, "share_with_under_four_bonds": 0.0}, "largest_force_left_ev_angstrom": 0.085, "quench_ps": 13.8, "structure_from_learned_potential": {"lattice_angstrom": [[10.88, 0.0, 0.0], [0.0, 10.88, 0.0], [0.0, 0.0, 30.459]], "sites_fractional": [["Si", 0.9679, 0.9733, 0.4487], ["Si", 0.2714, 0.2576, 0.4427], ["Si", 0.0116, 0.5058, 0.4541], ["Si", 0.2206, 0.7137, 0.4507], ["Si", 0.5139, 0.0129, 0.4463], ["Si", 0.7198, 0.2235, 0.4449], ["Si", 0.4726, 0.4668, 0.4416], ["Si", 0.7713, 0.7488, 0.4534], ["Si", 0.1177, 0.3688, 0.4049], ["Si", 0.3741, 0.1143, 0.3994], ["Si", 0.1199, 0.8669, 0.4066], ["Si", 0.3646, 0.618, 0.4024], ["Si", 0.6215, 0.3674, 0.3993], ["Si", 0.867, 0.1165, 0.4023], ["Si", 0.6242, 0.8608, 0.4068], ["Si", 0.876, 0.6143, 0.4052], ["Si", 0.9949, 0.245, 0.3589], ["Si", 0.2424, 0.9912, 0.3585], ["Si", 0.996, 0.7456, 0.3591], ["Si", 0.2419, 0.4933, 0.3576], ["Si", 0.4963, 0.2444, 0.3554], ["Si", 0.7433, 0.9904, 0.3582], ["Si", 0.4956, 0.7457, 0.3595], ["Si", 0.7488, 0.498, 0.3582], ["Si", 0.125, 0.125, 0.3125], ["Si", 0.375, 0.375, 0.3125], ["Si", 0.125, 0.625, 0.3125], ["Si", 0.375, 0.875, 0.3125], ["Si", 0.625, 0.125, 0.3125], ["Si", 0.875, 0.375, 0.3125], ["Si", 0.625, 0.625, 0.3125], ["Si", 0.875, 0.875, 0.3125], ["Si", 0.0, 0.0, 0.2679], ["Si", 0.25, 0.25, 0.2679], ["Si", 0.0, 0.5, 0.2679], ["Si", 0.25, 0.75, 0.2679], ["Si", 0.5, 0.0, 0.2679], ["Si", 0.75, 0.25, 0.2679], ["Si", 0.5, 0.5, 0.2679], ["Si", 0.75, 0.75, 0.2679], ["Si", 0.125, 0.375, 0.2232], ["Si", 0.375, 0.125, 0.2232], ["Si", 0.125, 0.875, 0.2232], ["Si", 0.375, 0.625, 0.2232], ["Si", 0.625, 0.375, 0.2232], ["Si", 0.875, 0.125, 0.2232], ["Si", 0.625, 0.875, 0.2232], ["Si", 0.875, 0.625, 0.2232], ["Si", 0.0, 0.25, 0.1786], ["Si", 0.25, 0.0, 0.1786], ["Si", 0.0, 0.75, 0.1786], ["Si", 0.25, 0.5, 0.1786], ["Si", 0.5, 0.25, 0.1786], ["Si", 0.75, 0.0, 0.1786], ["Si", 0.5, 0.75, 0.1786], ["Si", 0.75, 0.5, 0.1786], ["Si", 0.125, 0.125, 0.1339], ["Si", 0.375, 0.375, 0.1339], ["Si", 0.125, 0.625, 0.1339], ["Si", 0.375, 0.875, 0.1339], ["Si", 0.625, 0.125, 0.1339], ["Si", 0.875, 0.375, 0.1339], ["Si", 0.625, 0.625, 0.1339], ["Si", 0.875, 0.875, 0.1339], ["Si", 0.0001, 0.004, 0.0884], ["Si", 0.2509, 0.2509, 0.088], ["Si", 0.0049, 0.5002, 0.0904], ["Si", 0.2465, 0.7513, 0.0891], ["Si", 0.5036, 0.998, 0.0893], ["Si", 0.7486, 0.2502, 0.0881], ["Si", 0.5006, 0.4998, 0.0874], ["Si", 0.7486, 0.7484, 0.0892], ["Si", 0.1298, 0.3827, 0.0438], ["Si", 0.3843, 0.1283, 0.0452], ["Si", 0.1298, 0.8834, 0.0436], ["Si", 0.3674, 0.6234, 0.0449], ["Si", 0.6293, 0.3782, 0.0414], ["Si", 0.8709, 0.1231, 0.0425], ["Si", 0.6245, 0.8706, 0.0432], ["Si", 0.8828, 0.6272, 0.0473], ["Si", 0.9857, 0.271, 0.0032], ["Si", 0.2866, 0.9824, 0.0008], ["Si", 0.9746, 0.7829, 0.0038], ["Si", 0.2623, 0.4945, 0.994], ["Si", 0.5243, 0.2306, 0.9979], ["Si", 0.7535, 0.9865, 0.9967], ["Si", 0.4754, 0.7617, 0.0013], ["Si", 0.7871, 0.4822, 0.002], ["O", 0.6333, 0.147, 0.6216], ["Ti", 0.7718, 0.698, 0.5642], ["O", 0.2352, 0.977, 0.5528], ["O", 0.5833, 0.6455, 0.5635], ["O", 0.4668, 0.9636, 0.4949], ["O", 0.4094, 0.1124, 0.663], ["Be", 0.6847, 0.8409, 0.6594], ["Ti", 0.6814, 0.3084, 0.6098], ["O", 0.9872, 0.0233, 0.4989], ["O", 0.1892, 0.3364, 0.8161], ["O", 0.9321, 0.5976, 0.8954], ["O", 0.2863, 0.7702, 0.4942], ["O", 0.7976, 0.9926, 0.7533], ["O", 0.5308, 0.5144, 0.4872], ["O", 0.5038, 0.401, 0.7419], ["O", 0.1863, 0.0671, 0.8018], ["Ti", 0.0859, 0.9437, 0.6769], ["O", 0.3298, 0.9087, 0.8188], ["O", 0.8677, 0.8812, 0.994], ["Ti", 0.2034, 0.1416, 0.5432], ["O", 0.7054, 0.9711, 0.5249], ["Be", 0.796, 0.589, 0.9144], ["Ti", 0.862, 0.9673, 0.5383], ["O", 0.7666, 0.9767, 0.8418], ["Ti", 0.3029, 0.0006, 0.7612], ["O", 0.8334, 0.2116, 0.6514], ["O", 0.0194, 0.8926, 0.8202], ["O", 0.5457, 0.0094, 0.8722], ["O", 0.4995, 0.8943, 0.5695], ["O", 0.2048, 0.3144, 0.6753], ["O", 0.3569, 0.8323, 0.7319], ["O", 0.0274, 0.7354, 0.9572], ["O", 0.0588, 0.11, 0.6497], ["O", 0.4367, 0.464, 0.8951], ["O", 0.6142, 0.5504, 0.802], ["Be", 0.2229, 0.4406, 0.7005], ["O", 0.6717, 0.3943, 0.664], ["Be", 0.6791, 0.0772, 0.7516], ["Ti", 0.9823, 0.4827, 0.8552], ["O", 0.9809, 0.3302, 0.8832], ["O", 0.3712, 0.3631, 0.4564], ["Ti", 0.1754, 0.5315, 0.7908], ["O", 0.5294, 0.8706, 0.6616], ["Ti", 0.2485, 0.7089, 0.7104], ["O", 0.7057, 0.7905, 0.7113], ["Ti", 0.8543, 0.9055, 0.8026], ["O", 0.2339, 0.1868, 0.4877], ["O", 0.1157, 0.0618, 0.8828], ["O", 0.1725, 0.6789, 0.7631], ["Ti", 0.034, 0.2491, 0.682], ["O", 0.8617, 0.5791, 0.5895], ["O", 0.8901, 0.8171, 0.56], ["O", 0.3475, 0.5141, 0.5599], ["O", 0.011, 0.3572, 0.6291], ["O", 0.2875, 0.285, 0.8994], ["Ti", 0.5143, 0.2428, 0.7683], ["O", 0.7946, 0.553, 0.7371], ["O", 0.1692, 0.7956, 0.6686], ["Be", 0.57, 0.9535, 0.5313], ["Be", 0.6617, 0.0743, 0.8419], ["Be", 0.398, 0.3456, 0.9307], ["O", 0.8691, 0.8628, 0.461], ["O", 0.3846, 0.1468, 0.7552], ["O", 0.7492, 0.5523, 0.9582], ["Be", 0.7591, 0.2845, 0.6916], ["O", 0.6822, 0.5935, 0.8824], ["O", 0.297, 0.2193, 0.584], ["Ti", 0.1086, 0.661, 0.9132], ["Ti", 0.5018, 0.5056, 0.5458], ["O", 0.5092, 0.6168, 0.6467], ["Ti", 0.8484, 0.2623, 0.8567], ["Be", 0.8544, 0.3578, 0.5162], ["Ti", 0.3321, 0.2487, 0.6411], ["O", 0.9897, 0.5121, 0.7951], ["O", 0.0547, 0.2068, 0.5546], ["O", 0.4631, 0.7327, 0.8716], ["Be", 0.4917, 0.5269, 0.7735], ["O", 0.61, 0.1252, 0.4565], ["Ti", 0.176, 0.1683, 0.9224], ["O", 0.8239, 0.3218, 0.5694], ["Be", 0.8098, 0.9199, 0.7087], ["Ti", 0.3399, 0.3833, 0.8464], ["Ti", 0.1556, 0.9289, 0.8482], ["Ti", 0.523, 0.6107, 0.9046], ["Ti", 0.9475, 0.4895, 0.731], ["O", 0.9953, 0.5671, 0.6803], ["O", 0.9481, 0.895, 0.6971], ["O", 0.1416, 0.5459, 0.8583], ["O", 0.7473, 0.6914, 0.5016], ["Ti", 0.5279, 0.8216, 0.7251], ["O", 0.1369, 0.5853, 0.5993], ["O", 0.5278, 0.6328, 0.7334], ["O", 0.351, 0.5143, 0.8025], ["O", 0.5585, 0.9914, 0.731], ["O", 0.8925, 0.3398, 0.7133], ["O", 0.434, 0.3734, 0.6511], ["Ti", 0.5204, 0.4864, 0.683], ["O", 0.1876, 0.9939, 0.7208], ["O", 0.1174, 0.6111, 0.4661], ["Be", 0.2668, 0.6114, 0.5824], ["O", 0.5764, 0.3718, 0.5725], ["O", 0.9492, 0.447, 0.4969], ["Ti", 0.5176, 0.7498, 0.6084], ["O", 0.6332, 0.1416, 0.7965], ["O", 0.7239, 0.984, 0.9422], ["O", 0.1313, 0.4462, 0.7391], ["O", 0.359, 0.3922, 0.9772], ["O", 0.1726, 0.7949, 0.8861], ["O", 0.0726, 0.198, 0.7372], ["O", 0.205, 0.5682, 0.9512], ["O", 0.3048, 0.5562, 0.6947], ["O", 0.4579, 0.2961, 0.823], ["Ti", 0.4845, 0.8688, 0.8389], ["O", 0.8844, 0.3734, 0.9871], ["O", 0.7741, 0.2776, 0.489], ["Ti", 0.0951, 0.2057, 0.7944], ["O", 0.0582, 0.2165, 0.9607], ["O", 0.5166, 0.682, 0.958], ["Ti", 0.0004, 0.5307, 0.6214], ["O", 0.712, 0.1813, 0.8827], ["O", 0.502, 0.2403, 0.943], ["O", 0.9345, 0.1916, 0.8132], ["O", 0.6942, 0.7756, 0.6141], ["O", 0.8047, 0.7449, 0.7974], ["O", 0.8628, 0.0647, 0.5893], ["Ti", 0.9403, 0.2238, 0.5956], ["Be", 0.7758, 0.083, 0.6322], ["Be", 0.6962, 0.5157, 0.8398], ["O", 0.6257, 0.1176, 0.9888], ["O", 0.5603, 0.8212, 0.7895], ["O", 0.7392, 0.9776, 0.6653], ["Ti", 0.3457, 0.8608, 0.5406], ["O", 0.3402, 0.7401, 0.5851], ["O", 0.2579, 0.0593, 0.9559], ["Ti", 0.5644, 0.0583, 0.6727], ["Ti", 0.699, 0.6624, 0.7626], ["Ti", 0.616, 0.0969, 0.9226], ["O", 0.7998, 0.4167, 0.8413], ["O", 0.6524, 0.1888, 0.7145], ["O", 0.3816, 0.8725, 0.9853]]}, "structure_after_r2scan": {"lattice_angstrom": [[10.88, 0.0, 0.0], [0.0, 10.88, 0.0], [0.0, 0.0, 30.459]], "sites_fractional": [["Si", 0.972, 0.9792, 0.447], ["Si", 0.2777, 0.2653, 0.4422], ["Si", 0.0183, 0.5121, 0.4532], ["Si", 0.2253, 0.7202, 0.4498], ["Si", 0.52, 0.019, 0.4453], ["Si", 0.725, 0.2285, 0.4445], ["Si", 0.4779, 0.4727, 0.4406], ["Si", 0.7761, 0.7563, 0.4517], ["Si", 0.1217, 0.3727, 0.4049], ["Si", 0.3768, 0.1185, 0.3996], ["Si", 0.1243, 0.8719, 0.4061], ["Si", 0.3682, 0.6228, 0.4022], ["Si", 0.6255, 0.3713, 0.399], ["Si", 0.8702, 0.1212, 0.4015], ["Si", 0.6267, 0.8647, 0.4064], ["Si", 0.8789, 0.6173, 0.4051], ["Si", 0.9983, 0.2486, 0.3585], ["Si", 0.246, 0.9948, 0.358], ["Si", 0.9987, 0.7484, 0.359], ["Si", 0.2452, 0.4964, 0.3576], ["Si", 0.4993, 0.2475, 0.3555], ["Si", 0.746, 0.9935, 0.358], ["Si", 0.4982, 0.7487, 0.359], ["Si", 0.752, 0.5008, 0.3577], ["Si", 0.125, 0.125, 0.3125], ["Si", 0.375, 0.375, 0.3125], ["Si", 0.125, 0.625, 0.3125], ["Si", 0.375, 0.875, 0.3125], ["Si", 0.625, 0.125, 0.3125], ["Si", 0.875, 0.375, 0.3125], ["Si", 0.625, 0.625, 0.3125], ["Si", 0.875, 0.875, 0.3125], ["Si", 0.0, 0.0, 0.2679], ["Si", 0.25, 0.25, 0.2679], ["Si", 0.0, 0.5, 0.2679], ["Si", 0.25, 0.75, 0.2679], ["Si", 0.5, 0.0, 0.2679], ["Si", 0.75, 0.25, 0.2679], ["Si", 0.5, 0.5, 0.2679], ["Si", 0.75, 0.75, 0.2679], ["Si", 0.125, 0.375, 0.2232], ["Si", 0.375, 0.125, 0.2232], ["Si", 0.125, 0.875, 0.2232], ["Si", 0.375, 0.625, 0.2232], ["Si", 0.625, 0.375, 0.2232], ["Si", 0.875, 0.125, 0.2232], ["Si", 0.625, 0.875, 0.2232], ["Si", 0.875, 0.625, 0.2232], ["Si", 0.0, 0.25, 0.1786], ["Si", 0.25, 0.0, 0.1786], ["Si", 0.0, 0.75, 0.1786], ["Si", 0.25, 0.5, 0.1786], ["Si", 0.5, 0.25, 0.1786], ["Si", 0.75, 0.0, 0.1786], ["Si", 0.5, 0.75, 0.1786], ["Si", 0.75, 0.5, 0.1786], ["Si", 0.125, 0.125, 0.1339], ["Si", 0.375, 0.375, 0.1339], ["Si", 0.125, 0.625, 0.1339], ["Si", 0.375, 0.875, 0.1339], ["Si", 0.625, 0.125, 0.1339], ["Si", 0.875, 0.375, 0.1339], ["Si", 0.625, 0.625, 0.1339], ["Si", 0.875, 0.875, 0.1339], ["Si", 0.9984, 0.0058, 0.0882], ["Si", 0.2491, 0.2531, 0.088], ["Si", 0.0035, 0.5015, 0.0904], ["Si", 0.2451, 0.7531, 0.0891], ["Si", 0.502, 0.0002, 0.0893], ["Si", 0.747, 0.2518, 0.0876], ["Si", 0.4982, 0.5022, 0.0876], ["Si", 0.7476, 0.7499, 0.0892], ["Si", 0.1271, 0.3841, 0.0431], ["Si", 0.3829, 0.1319, 0.0449], ["Si", 0.1289, 0.8861, 0.0433], ["Si", 0.3654, 0.6261, 0.0443], ["Si", 0.6268, 0.383, 0.0412], ["Si", 0.8699, 0.1252, 0.0417], ["Si", 0.6229, 0.8733, 0.0431], ["Si", 0.8819, 0.6289, 0.047], ["Si", 0.9828, 0.2742, 0.0025], ["Si", 0.2858, 0.9861, 0.0011], ["Si", 0.9734, 0.7854, 0.0043], ["Si", 0.2574, 0.4988, 0.994], ["Si", 0.5224, 0.2362, 0.9979], ["Si", 0.7537, 0.9862, 0.9968], ["Si", 0.4731, 0.7666, 0.0019], ["Si", 0.7855, 0.4854, 0.0019], ["O", 0.6393, 0.158, 0.6196], ["Ti", 0.7818, 0.7128, 0.5624], ["O", 0.2489, 0.9902, 0.553], ["O", 0.5915, 0.6583, 0.5623], ["O", 0.4743, 0.9693, 0.4943], ["O", 0.4182, 0.1317, 0.6641], ["Be", 0.6901, 0.8566, 0.6581], ["Ti", 0.6938, 0.3188, 0.6083], ["O", 0.9912, 0.0324, 0.497], ["O", 0.1867, 0.3515, 0.8157], ["O", 0.93, 0.6058, 0.8947], ["O", 0.2907, 0.7792, 0.4937], ["O", 0.8038, 0.0062, 0.7529], ["O", 0.5394, 0.5238, 0.4857], ["O", 0.5101, 0.414, 0.7412], ["O", 0.1928, 0.0818, 0.8029], ["Ti", 0.0888, 0.9611, 0.677], ["O", 0.3308, 0.9173, 0.8188], ["O", 0.8653, 0.8808, 0.9923], ["Ti", 0.2215, 0.1549, 0.5443], ["O", 0.7158, 0.9781, 0.5248], ["Be", 0.7943, 0.595, 0.9144], ["Ti", 0.8726, 0.9805, 0.5384], ["O", 0.7691, 0.9872, 0.8413], ["Ti", 0.3051, 0.014, 0.762], ["O", 0.8356, 0.2247, 0.6492], ["O", 0.0238, 0.9058, 0.8182], ["O", 0.5474, 0.0207, 0.8702], ["O", 0.5101, 0.9046, 0.5686], ["O", 0.2201, 0.3359, 0.6755], ["O", 0.3629, 0.851, 0.7308], ["O", 0.0272, 0.7435, 0.9567], ["O", 0.0669, 0.1318, 0.6525], ["O", 0.4339, 0.4745, 0.8941], ["O", 0.6128, 0.5651, 0.8014], ["Be", 0.2297, 0.4648, 0.699], ["O", 0.687, 0.4074, 0.6625], ["Be", 0.6869, 0.0933, 0.7512], ["Ti", 0.9807, 0.4967, 0.8528], ["O", 0.9788, 0.3434, 0.8797], ["O", 0.3777, 0.3696, 0.4568], ["Ti", 0.1757, 0.5489, 0.7889], ["O", 0.5372, 0.8848, 0.6605], ["Ti", 0.2508, 0.7316, 0.7093], ["O", 0.7116, 0.8048, 0.7106], ["Ti", 0.8577, 0.9185, 0.802], ["O", 0.2403, 0.1975, 0.4882], ["O", 0.1161, 0.0743, 0.8814], ["O", 0.1753, 0.6978, 0.7623], ["Ti", 0.054, 0.2724, 0.6844], ["O", 0.8703, 0.5903, 0.5873], ["O", 0.9025, 0.8286, 0.5589], ["O", 0.3577, 0.5253, 0.5588], ["O", 0.0201, 0.3731, 0.6297], ["O", 0.2859, 0.2932, 0.8975], ["Ti", 0.5191, 0.2569, 0.7683], ["O", 0.7909, 0.5638, 0.7353], ["O", 0.1739, 0.8177, 0.6663], ["Be", 0.5797, 0.9627, 0.53], ["Be", 0.6638, 0.0862, 0.8419], ["Be", 0.3942, 0.3521, 0.9298], ["O", 0.8747, 0.8684, 0.4589], ["O", 0.391, 0.157, 0.7553], ["O", 0.7483, 0.5569, 0.958], ["Be", 0.7701, 0.2966, 0.6902], ["O", 0.6814, 0.5991, 0.8821], ["O", 0.3162, 0.2369, 0.5839], ["Ti", 0.1068, 0.6692, 0.9134], ["Ti", 0.5118, 0.5175, 0.5441], ["O", 0.5259, 0.6286, 0.6462], ["Ti", 0.8453, 0.2739, 0.8546], ["Be", 0.8623, 0.3644, 0.515], ["Ti", 0.3471, 0.2682, 0.641], ["O", 0.9897, 0.5278, 0.7924], ["O", 0.0696, 0.2063, 0.5583], ["O", 0.4659, 0.7443, 0.8712], ["Be", 0.4931, 0.5401, 0.7718], ["O", 0.6151, 0.1307, 0.4569], ["Ti", 0.177, 0.1754, 0.9229], ["O", 0.8372, 0.3297, 0.5686], ["Be", 0.8148, 0.933, 0.7083], ["Ti", 0.3389, 0.3954, 0.8459], ["Ti", 0.1575, 0.9381, 0.8487], ["Ti", 0.5225, 0.6198, 0.9044], ["Ti", 0.9474, 0.5083, 0.7288], ["O", 0.9934, 0.5872, 0.6782], ["O", 0.9529, 0.907, 0.6971], ["O", 0.1394, 0.5612, 0.8558], ["O", 0.7549, 0.7015, 0.501], ["Ti", 0.5345, 0.8388, 0.7239], ["O", 0.1474, 0.5981, 0.599], ["O", 0.532, 0.6462, 0.7322], ["O", 0.35, 0.5251, 0.8002], ["O", 0.5695, 0.0068, 0.7305], ["O", 0.9024, 0.3539, 0.7115], ["O", 0.4492, 0.3916, 0.6508], ["Ti", 0.5426, 0.5006, 0.6824], ["O", 0.186, 0.006, 0.7224], ["O", 0.1227, 0.6183, 0.4658], ["Be", 0.2776, 0.6236, 0.5812], ["O", 0.5898, 0.3858, 0.5715], ["O", 0.958, 0.4532, 0.4967], ["Ti", 0.5277, 0.7623, 0.6068], ["O", 0.6403, 0.1571, 0.7962], ["O", 0.7187, 0.9877, 0.9422], ["O", 0.1328, 0.4664, 0.736], ["O", 0.3529, 0.397, 0.9758], ["O", 0.1711, 0.8056, 0.8859], ["O", 0.0853, 0.2187, 0.7396], ["O", 0.2001, 0.5724, 0.9504], ["O", 0.3035, 0.5827, 0.692], ["O", 0.4579, 0.3086, 0.8222], ["Ti", 0.4866, 0.8799, 0.8384], ["O", 0.8801, 0.375, 0.9861], ["O", 0.7802, 0.2842, 0.4884], ["Ti", 0.0964, 0.2167, 0.7974], ["O", 0.0536, 0.2244, 0.9581], ["O", 0.5162, 0.688, 0.9578], ["Ti", 0.008, 0.5459, 0.6197], ["O", 0.7138, 0.1902, 0.8825], ["O", 0.4989, 0.2471, 0.9426], ["O", 0.9316, 0.1979, 0.8122], ["O", 0.7037, 0.7897, 0.6131], ["O", 0.8082, 0.757, 0.7963], ["O", 0.8733, 0.0749, 0.59], ["Ti", 0.9526, 0.2345, 0.5977], ["Be", 0.7812, 0.0952, 0.6307], ["Be", 0.6935, 0.5254, 0.8389], ["O", 0.6269, 0.1275, 0.9875], ["O", 0.5642, 0.8345, 0.7889], ["O", 0.7464, 0.9918, 0.6647], ["Ti", 0.3553, 0.871, 0.5388], ["O", 0.351, 0.751, 0.5843], ["O", 0.2561, 0.0642, 0.9559], ["Ti", 0.5739, 0.0753, 0.6728], ["Ti", 0.6993, 0.6763, 0.7623], ["Ti", 0.6158, 0.1056, 0.9232], ["O", 0.7983, 0.4277, 0.8373], ["O", 0.6632, 0.2033, 0.7135], ["O", 0.3803, 0.8769, 0.9844]]}, "definitions": "The barrier for holes is the channel's valence edge less the insulator's, and that for electrons is the insulator's conduction edge less the channel's. By our own rule, the glass's valence edge passes over one filled level for every 20 anions, which in oxides usually puts it 0.2 to 0.7 eV under the highest, and with nitrogen can put it further. Its conduction edge passes over up to as many empty levels that are spread over fewer than ten atoms.", "notes_on_the_results": {"why_null": "Most of this design's stacks have no gap, so charge can cross their interfaces and pin the line-up. The mean barriers are left null, as are those of each stack with no gap."}, "run_times": ["r²SCAN and HSE06 on the channel's crystal in our DFT code (8 atoms): 26 s on 16 vCPUs (Intel Xeon).", "melt, quench and vibrations of the glass with PET-MAD, 6 runs (108 atoms): 2,177 to 2,855 s each on 4 vCPUs (AMD EPYC).", "r²SCAN relaxation of the glass in our DFT code, 6 runs (108 atoms): 207 to 494 s each on 16 vCPUs (Intel Xeon).", "levels of the glass in our DFT code, once with HSE06 and twice with dielectric-dependent PBE0, 6 runs (108 atoms): 280 to 681 s each on 16 vCPUs (AMD EPYC, Intel Xeon).", "melt and quench of the insulator on the channel with PET-MAD, 10 runs (228 atoms): 713 to 1,749 s each on 16 vCPUs (AMD EPYC, Intel Xeon).", "r²SCAN relaxation of the stack in our DFT code, 10 runs (228 atoms): 120 to 302 s each on 16 vCPUs (AMD EPYC, Intel Xeon)."]}